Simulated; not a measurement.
{"formula": "YbBeF4", "space_group": "P2_1/c", "property": "band gap", "method": {"name": "HSE06, without phonons or spin–orbit coupling, but for the values that name the coupling", "program": "dft", "known_error": "In our tests on two compounds of divalent ytterbium, HSE06's gap without spin–orbit coupling was 0.3 and 0.85 eV narrower than the measured one."}, "notes": ["The change that spin–orbit coupling makes to the gap is from HSE06 made self-consistent with it.", "HSE06 puts ytterbium's filled 4f levels too high, so a gap that starts from them is too narrow, and far too narrow with the coupling.", "Coordinates of k are in the reciprocal axes of the conventional cell.", "The remaining notes are on the crystal's structure and ground state.", "r²SCAN binds trivalent Yb too weakly, by about 0.6 eV for each Yb atom beyond its usual error, and divalent YbCl₂ by 0.4, in our tests against measurement.", "r²SCAN puts ytterbium's filled 4f states too high, so the real gap may be much wider than r²SCAN's.", "The ground state's two gaps alone don't show whether spin–orbit coupling has inverted the bands."], "structure": {"cell": {"a": 6.34, "b": 6.862, "c": 7.984, "beta": 126.29}, "sites": [["Yb", "4e", 0.1821, 0.1558, 0.278], ["Be", "4e", 0.3107, 0.6617, 0.1977], ["F", "4e", 0.119, 0.662, 0.6139], ["F", "4e", 0.1825, -0.0034, 0.7485], ["F", "4e", 0.3385, 0.6029, 0.0245], ["F", "4e", 0.406, 0.2105, 0.1192]], "relaxed_in": "r²SCAN", "starting_structure": "a calculated one from the Materials Project"}, "values": {"band_gap_eV": 3.17, "gap_type": "direct", "valence_top_at": "Γ", "conduction_bottom_at": "Γ", "least_direct_gap_eV": 3.17, "band_gap_with_spin_orbit_eV": 2.52, "least_direct_gap_with_spin_orbit_eV": 2.52}, "ground_state": {"method": "r²SCAN", "program": "dft", "energy_above_hull_meV_per_atom": 0, "band_gap_eV": 0.5, "band_gap_with_spin_orbit_eV": 0.06, "magnetic_order": "none"}, "notes_on_the_results": {"notes": ["The valence bands are as high at the zone-boundary point k = (0.5, 0, 0), to within 0.01 eV."]}, "run_times": {"this_property": ["HSE06 single point with band energies, 3 runs (24 atoms, bands at 7 k-points): from 2.6 min (20 k-points) to 6.0 min (60 k-points) on 16 vCPUs (AMD EPYC), summing to 12 min.", "HSE06+SOC single point (24 atoms, 36 k-points): 8.4 min on 32 vCPUs (AMD EPYC).", "Together these used 7.7 vCPU-hours."]}}